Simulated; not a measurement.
{"formula": "Ba3Ho2P4S16", "space_group": "Pbcn", "property": "the band gap in LAK, TASK, mTASK or HLE17, semilocal stand-ins for a hybrid", "method": {"name": "a meta-GGA made for gaps, starting from the crystal as relaxed in r²SCAN", "program": "VASP 6.6.1", "settings": {"functional": "TASK"}, "run_in": "TASK", "in_general": "Each meta-GGA is self-consistent on the ground state's structure and magnetic order, without spin–orbit coupling. Against measured gaps, our mean signed errors for s–p semiconductors and for insulators over 4.5 eV were: TASK +0.1 and −0.5 eV, mTASK +0.4 and +0.5, LAK −0.2 and −2.4, HLE17 −0.3 and −1.7, and r²SCAN −0.6 and −2.5. All were low for oxides with empty d shells, and TASK averaged −0.7 in oxides and fluorides. VASP gives the levels, and our own scripts find the band edges. Any check in GPAW calls Libxc through a wrapper of our own for LAK and HLE17, and makes some of its PAW files afresh.", "caveats": ["Our PAW files hold the 4f electrons of Ho in the core, as those of a trivalent ion, so its 4f moments and levels are left out unless a method treats that shell by name."]}, "values": {"band_gap_in_TASK_in_eV": 3.38, "excess_of_the_least_direct_gap_over_the_band_gap_in_TASK_in_eV": 0}, "structure": {"cell": {"a": 19.261, "b": 10.336, "c": 12.676}, "sites": [["Ba", "4c", 0, 0.1171, 0.25], ["Ba", "8d", 0.227, 0.2104, 0.6085], ["Ho", "8d", 0.0732, 0.3721, 0.8874], ["P", "8d", 0.1023, 0.4952, 0.1399], ["P", "8d", 0.131, 0.0638, 0.9514], ["S", "8d", 0.0163, 0.388, 0.0988], ["S", "8d", 0.0321, 0.1209, 0.915], ["S", "8d", 0.0683, 0.3207, 0.6701], ["S", "8d", 0.1471, 0.0705, 0.1123], ["S", "8d", 0.15, 0.1142, 0.3939], ["S", "8d", 0.1515, 0.434, 0.2697], ["S", "8d", 0.1669, 0.4951, 0.514], ["S", "8d", 0.1912, 0.2097, 0.8857]], "relaxed_in": "r²SCAN", "starting_structure": "a measured one from the Crystallography Open Database"}, "notes_on_the_results": {"notes": ["Band gap in TASK, by VASP, on the structure that r²SCAN gave: 3.38 eV, direct, at a point near k = (0, 0, 0.17). Here k is in the reciprocal axes of the conventional cell.", "Band gap in r²SCAN itself, by our DFT code in the ground state: 2.74 eV, indirect, from Γ to a point near k = (0.02, 0.27, 0.26)."]}, "run_times": {"this_calculation": ["VASP, TASK ground state and band-edge search (100 atoms, 4 k-points): 6.9 h on 60 vCPUs (Intel Xeon)."]}}